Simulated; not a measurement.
{"formula": "Sc2WMn3", "space_group": "C2/m", "property": "magnetic moments under pressure", "method": {"name": "r²SCAN, from cells of slightly less and more volume with the shape and atoms relaxed, at 0 K", "program": "dft", "known_error": "In our tests of r²SCAN on three strongly magnetic metals, the net moment's fall with pressure was within 12% of the measured one in two of them, but three times too small in YFe₂, and in 29 crystals whose d ln m/d ln V was 1 or more, another meta-GGA found no magnetic order in half, and typically differed by a factor of two in the rest."}, "notes": ["r²SCAN can give V, Cr or Mn moments that are too large, or that the real metal lacks, and may then make it far too soft. In one test, on ten metals in which a third or more of the atoms were of those elements and had at least 1 μB, three bulk moduli were 24 to 43% below the measured ones, and the rest within 18%.", "The values leave out spin–orbit coupling.", "The remaining notes are on the crystal's structure and ground state.", "r²SCAN can give a metal moments that are too large, or that the real one lacks, and can choose the wrong order.", "r²SCAN's large moments on Mn made several metals' volumes over 5% too large in our tests."], "caution": "The crystal's structure or ground state is in some doubt; see the notes after the results.", "structure": {"cell": {"a": 9.075, "b": 5.211, "c": 5.137, "beta": 124.13}, "sites": [["Sc", "4i", 0.3746, 0, 0.6264], ["W", "2a", 0, 0, 0], ["Mn", "2c", 0, 0, 0.5], ["Mn", "4e", 0.25, 0.25, 0]], "relaxed_in": "r²SCAN", "starting_structure": "a calculated one from the Alexandria database"}, "values": {"log_moment_slope_with_log_volume": 1.74, "hydrostatic_bulk_modulus_GPa": 79.3}, "ground_state": {"method": "r²SCAN", "program": "dft", "energy_above_hull_meV_per_atom": 110, "magnetic_order": "antiferromagnetic"}, "notes_on_the_results": {"notes": ["With 2% less and more volume (steps of 0.02 in ln V), and the shape and atoms relaxed, in the same magnetic order, the pressure changes by +1.63 and −1.54 GPa, which is a bulk modulus of 79.3 GPa. Each 1% of volume changes a by 0.40%, b by 0.33% and c by 0.32%, and the angles too.", "The integral of the spin density's size, which is 1.90 μB per atom, changes by −3.60% when squeezed and by +3.34% when stretched, so d ln m/d ln V is 1.74.", "The remaining notes are on the crystal's structure and ground state.", "A non-collinear magnetic order, of which none was calculated, is likely to be lower.", "In its magnetic order, a distortion shifts atoms by up to 0.06 Å, which is averaged out in the structure that is given."]}, "run_times": {"this_property": ["r²SCAN relaxation in a fixed cell, 7 runs (12 atoms, 480 k-points, spin-polarised): from 43 s (1 step) to 1.9 min (5 steps) on 16 vCPUs (AMD EPYC), summing to 9.2 min."]}}